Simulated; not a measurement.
{"film": "amorphous In–Ga–Zn oxide (In:Ga:Zn = 10:1:1)", "defect": "one added H", "series": "Added H atoms in amorphous In–Ga–Zn oxide (In:Ga:Zn = 10:1:1), from site to site", "method": "Plane-wave PAW DFT in our DFT code, at the one k-point (¼, ¼, ¼) and at the film's own fixed lattice. r²SCAN found the structures, with the middle of a smooth cutoff at 330 eV in the searches and then at 540 eV. HSE06, DD-PBE0 and HISS are single points at those structures, at 510 eV. DD-PBE0 has 1/ε∞ = 0.25 of exact exchange, by the film's calculated ε∞, and HISS is a double range-separated hybrid. An even number of electrons was relaxed without spin, and then tested for a lower magnetic state in r²SCAN, but in the hybrids only at saddles with a narrow gap. \"HSE06, relaxed\" is no single point, but has each structure converged again in HSE06. At each charge DFT relaxed starting structures about the site, and for a full shell that stayed there a learned potential proposed more. The lowest form at the site was taken, which needn't be the lowest in the cell. Where hops were searched, it then settled, step by step, into any lower minimum that it reaches with its electrons kept, either over less than 0.2 eV or, if that minimum is no hop away, by a way no higher than its lowest hop. Values are for the settled form unless they say otherwise. H was searched throughout one sphere, of radius 3.5 Å about an O, so its forms lie at different places. At +1 it's a hydroxyl. At −1 it was searched as H⁻ on metal, and separately as a hydroxyl beside two electrons that metals trap within 4.2 Å of the H, and a level takes the lower of those in each method unless it says otherwise. That second search mostly began by drawing two metals together as the O between them made way. It had no learned potential, hops or settling, so how fast its form arises is unknown, and charge 0 wasn't started from it. A formation energy has the Fermi level at the conduction edge, counts O from ½O₂ and H from ½H₂ at rest, and has Kumagai and Oba's correction for a charge's images. A level (q/q′) is the Fermi level at which those charges tie. Levels are counted from the same method's conduction edge in the perfect cell, with its atoms at rest, so a negative one is in the gap and a positive one in the band. That edge is at Γ, from a 2×2×2 mesh. Electrons that spread over more than a quarter of the atoms are the band's, and give no value. Atoms' shares and charges, lengths and harmonic wavenumbers are r²SCAN's. A free energy adds the ideal gas and three modes for each atom that comes or goes, and no other change in the film's vibrations or edges. To see whether the glass itself had relaxed, each full shell's form was undone, with any missing O put back in the best of up to 25 holes. A form one hop away wasn't, and may include such a gain. It's the end of one of the lowest few hops, and others may end lower. In, Ga and Zn count as bonded to O within 2.65, 2.35 and 2.5 Å, and to H within 2.45, 2.2 and 2.25. A bond to O is broken or made if it passes that by 0.15 Å on both sides. Coordinates are in Å from the O, the vacant site, the H or the middle of two H.", "film's_making": "The film is modelled by 7 cubic, periodic and stoichiometric cells of 177 atoms, with no surface and no hydrogen of their own. A learned potential cooled each from a melt, at 30 K/ps from 1,900 to 700 K, at no pressure. Most compositions were cooled more slowly, but those like this one then tend to crystallise. 1 more of this film's cells was dropped for beginning to crystallise. r²SCAN relaxed the cells to zero pressure, though a cube keeps a shear stress of about 1 GPa, and aged them: it put a vacancy (neutral, and +2) or a proton at each O, or a hydride beside each metal atom, relaxed, undid that and relaxed again, and kept any form that was over 0.04 eV lower with no O–O or metal–metal bond. A wider search can still find lower ones. A sputtered or ALD film isn't made so, and its structure may differ.", "known_errors": "At 34 sites r²SCAN's search was repeated with twice the effort and another seed. Of their 60 forms, 49 kept their energy within 0.05 eV. Seven came out lower, by up to 0.4 eV (about 30% of r²SCAN's gap), and four higher, by up to 0.75. Forms in five compositions were relaxed again in cells eight times as large, in r²SCAN at the lower cutoff and with no new search. Some bare vacancies then gave their electrons to the band, and fell by 0.4 to 1.5 eV (30% of r²SCAN's gap or more), so the small cell can hold forms that a film wouldn't. They were all three neutral ones whose filled level lay within 0.3 eV of the conduction edge, three of 13 from there to 0.7, and seven of nine at +1 within 0.6, but none of 13 deeper forms. With electrons kept at the defect, 39 levels moved by 0.05 eV (root mean square; 4% of that gap), and 81 formation energies by 0.06, but 20 others, in which more than five atoms move over 0.5 Å, by 0.18 (15%). At the same structures, 16 r²SCAN levels differed in VASP by 0.04 eV, and 40 formation energies by 0.07 (root mean squares; 3 and 5% of the gap). From each method's conduction edge, 29 levels lay on average 0.57 eV higher in r²SCAN than in the RPA with G₀W₀'s edge, and 0.40 higher in HSE06 (19 and 14% of G₀W₀'s gap). DD-PBE0's and HISS's differed from the RPA's by 2 and 5% of it (root mean squares), though their gaps are 17% wider. Those tests were made before the hydroxyl was searched at −1. With about twice the starts its energy stayed within 0.05 eV at 17 of 24 sites, fell at six, by up to 0.3 eV (about 25% of r²SCAN's gap), and rose at one, by 0.4. A site then also starts from the whole cell's other minima, which lowered about one in eight, by a median of 0.3 eV and up to 1.2. Others may be missed by as much. In cells eight times as large, 20 forms with two electrons trapped beside one H were relaxed again too. Five of the nine whose filled level lay over r²SCAN's conduction edge or within 0.3 eV of it gave them to the band, but none of 11 deeper ones. With their electrons kept, their levels moved by 0.05 eV (root mean square; 3% of r²SCAN's gap). With the hydroxyl, 13 r²SCAN levels differed in VASP by 0.02 eV (2% of the gap), and 11 lay on average 0.57 eV over the RPA's, HSE06's 0.36 over, DD-PBE0's 0.04 under and HISS's 0.06 over (19, 12, 1 and 2% of G₀W₀'s gap). The correction for images puts its whole charge at the H, which by a model of two point charges lowers its level by about 0.02 eV.", "lab_check": "We found no measured thermodynamic level or formation energy of this defect in an amorphous film, so those and their trends with composition are unchecked. r²SCAN and HSE06 make H a shallow donor in crystalline ZnO, In₂O₃ and β-Ga₂O₃, as H or muonium is observed to be, while DD-PBE0 and HISS put its (+1/−1) level 0.3 eV under β-Ga₂O₃'s conduction edge. In dense amorphous InGaZnO₄ each method makes the lowest H⁺ stabler than the lowest H⁻ up to the conduction edge, in all eight cells, and in HSE06 no neutral atom was stable at any of 58 sites, as measured carriers and muons imply. A hydroxyl beside two trapped electrons, which was searched after that check, is stabler than the cell's lowest H⁺ at the edge in one of them in DD-PBE0 and HISS, and in none in r²SCAN or HSE06. With no bar set, H⁻'s filled level there (at the 50 or so sites where it stood out from the valence band) was on average 27% shallower in HSE06 than a measured state that grows with H but may be OH's, and 3 to 6% deeper in HISS and DD-PBE0. Five of hydrogen's harmonic wavenumbers in crystalline ZnO and In₂O₃ were 5.3% from measured ones in r²SCAN (root mean square, with the stretches' anharmonicity taken out), which just misses our bar of 5%. HSE06's gap of amorphous InGaZnO₄ is 21% under measured ones, and DD-PBE0's and HISS's are 8 to 9% over.", "cell": {"atoms": "In60 Ga6 Zn6 O105", "side_Å": 13.24, "film's_density_g/cm³": 6.57}, "site": "cell 3, site 150, an O that was chosen at random, apart from its cell's others, but its defect then led to a lower form of the cell, in which it needn't be a typical one", "cell's_gap_eV": {"r²SCAN": 0.92, "HSE06": 1.92, "DD-PBE0": 2.61, "HISS": 2.82, "HSE06, relaxed": 1.99}, "calculated_static_permittivity_in_the_correction": 14.6, "charges": [{"charge": "+1", "starting_structures": "59, of which 4 went to another place or bonding", "hydrogen_is": "a hydroxyl", "hydrogen": [{"nearest_O_Å": 0.985, "next_O_Å": 1.75, "between_those_O_Å": 2.63, "nearest_O's_metals": "In at 2.16 Å (6 O), In at 2.16 Å (6 O), Zn at 2.39 Å (5 O)", "Bader_charge_e": 0.6}], "from_the_chosen_site_Å": 2.02, "film's_change": {"furthest_move": "O by 0.70 Å", "move_over_0.5_Å": "1 O", "bonds_broken": "1 In–O", "bonds_made": "1 In–O"}, "atoms_within_3.5_Å_xyz": "H 0.00 0.00 0.00; O -0.34 -0.10 -0.92; O 1.21 0.71 1.04; Zn 1.94 0.61 -0.78; O 0.29 -2.29 0.78; In -1.19 -2.08 -0.75; In -0.16 2.20 1.43; In -2.12 1.04 -1.36; In 1.61 -0.89 2.26; O -1.14 2.68 -0.42; O -1.38 0.74 2.51; O 2.38 -1.39 -1.13; O -2.33 -1.65 1.04; Ga -2.93 0.01 1.80", "H's_wavenumbers_cm⁻¹": [3307, 1008, 970], "formation_energy_eV": {"r²SCAN": -1.49, "HSE06": -1.43, "DD-PBE0": -1.13, "HISS": -1.17, "HSE06, relaxed": -1.4}, "of_which_the_images'_correction_in_r²SCAN_eV": 0.09, "to_add_for_a_free_energy_eV": {"for its H, against 0.05 bar of H₂": {"100 °C": 0.45, "250 °C": 0.57}}}, {"charge": "0", "searched_without": "any start from the hydroxyl beside trapped electrons, which with one electron may be a form too, and the lowest", "starting_structures": "2, of which 1 trapped their charge elsewhere in the film and 1 gave electrons to the conduction band", "no_form": "r²SCAN found none here, and the hybrids weren't tried."}, {"charge": "−1", "searched_as": "H⁻ on metal", "starting_structures": "45, of which 25 gave electrons to the conduction band", "hydrogen_is": "H on metal", "hydrogen": [{"nearest_O_Å": 2.523, "its_metals": "In at 1.84 Å (4 O), In at 1.90 Å (5 O)", "Bader_charge_e": -0.45}], "from_the_chosen_site_Å": 3.01, "film's_change": {"furthest_move": "O by 1.44 Å", "move_over_0.5_Å": "4 O and 2 In", "bonds_broken": "3 In–O", "bonds_made": "3 In–O and 1 Ga–O"}, "atoms_within_3.5_Å_xyz": "H 0.00 0.00 0.00; In 1.02 -0.20 1.51; In -0.61 -0.70 -1.66; O 0.39 1.20 -2.19; O -0.29 1.45 2.09; O -2.24 -1.41 -0.39; O 0.87 -2.15 -1.64; O -0.42 -1.46 2.51; O 2.52 -1.40 0.79; Ga -1.79 -2.10 1.35; O -2.21 2.31 0.24; O 0.22 3.27 -0.50; Ga -0.56 3.05 1.23; In -1.33 2.47 -1.83; O 3.22 0.94 -0.83; Zn 2.78 -1.68 -1.18", "H's_wavenumbers_cm⁻¹": [1698, 749, 579], "highest_filled_Kohn–Sham_level_with_over_8%_on_H,_where_near_or_over_the_valence_edge_eV": {"r²SCAN": -0.9, "HSE06": -1.73, "DD-PBE0": -2.42, "HISS": -2.57, "HSE06, relaxed": -1.79}, "formation_energy_eV": {"r²SCAN": 1.68, "HSE06": 1.59, "DD-PBE0": 1.29, "HISS": 1.24, "HSE06, relaxed": 1.56}, "of_which_the_images'_correction_in_r²SCAN_eV": 0.07}, {"charge": "−1", "searched_as": "a hydroxyl beside two trapped electrons", "starting_structures": "93, of which 77 gave electrons to the conduction band, 5 trapped their charge elsewhere in the film and 3 went to another place or bonding", "hydrogen_is": "a hydroxyl", "hydrogen": [{"nearest_O_Å": 0.976, "next_O_Å": 1.89, "between_those_O_Å": 2.78, "nearest_O's_metals": "Ga at 1.89 Å (5 O), In at 2.18 Å (5 O)", "Bader_charge_e": 0.58}], "trapped_electrons": {"of_the_highest_filled_level": "In with 4 O has 21% (and gains 0.73 e), Ga with 4 O has 6% (and gains 0.21 e)", "closest_of_those_metals": "In–Ga at 3.05 Å, against 3.66 in the perfect film"}, "from_the_chosen_site_Å": 3.15, "film's_change": {"furthest_move": "O by 1.74 Å", "move_over_0.5_Å": "7 O, 2 In and 1 Ga", "bonds_broken": "7 In–O and 1 Ga–O", "bonds_made": "6 In–O and 1 Ga–O"}, "atoms_within_3.5_Å_xyz": "H 0.00 0.00 0.00; O -0.53 0.82 -0.04; O 1.21 -1.15 0.87; Zn 0.13 -2.26 -0.40; Ga -2.11 0.46 -1.01; O -1.41 -1.22 -1.70; In 0.67 0.15 2.47; In 0.94 2.40 -0.36; O 1.28 -1.72 -1.83; In 2.81 -0.44 -0.29; O -1.28 -0.70 2.54; O 2.40 1.29 -1.26; O 1.25 2.04 1.87; O -1.52 -2.87 0.41", "H's_wavenumbers_cm⁻¹": [3490, 1080, 666], "trapped_electrons'_Kohn–Sham_level_eV": {"r²SCAN": 0.2, "HSE06": -0.14, "DD-PBE0": -0.74, "HISS": -0.44, "HSE06, relaxed": -0.39}, "formation_energy_eV": {"r²SCAN": 1.63, "HSE06": 1.59, "DD-PBE0": 1.32, "HISS": 1.6, "HSE06, relaxed": 1.52}, "relaxed_at_+1,_in_r²SCAN_at_the_lower_cutoff": {"over_the_form_given_at_+1_eV": 0.68, "film's_furthest_atom_from_its_first_place_Å": 0.79}}], "level_(+1/−1)_from_the_conduction_edge_eV": {"r²SCAN": 1.56, "HSE06": 1.51, "DD-PBE0": 1.21, "HISS": 1.2, "HSE06, relaxed": 1.46}, "that_level_with_each_form_at_−1_eV": {"searched as H⁻ on metal": {"r²SCAN": 1.59, "HSE06": 1.51, "DD-PBE0": 1.21, "HISS": 1.2, "HSE06, relaxed": 1.48}, "searched as a hydroxyl beside two trapped electrons": {"r²SCAN": 1.56, "HSE06": 1.51, "DD-PBE0": 1.22, "HISS": 1.39, "HSE06, relaxed": 1.46}}, "stable_charge_at_the_conduction_edge,_before_any_hop": {"r²SCAN": "+1", "HSE06": "+1", "DD-PBE0": "+1", "HISS": "+1", "HSE06, relaxed": "+1"}, "those_methods_agree_on_it": true, "notes": ["Adding this defect and undoing it lowered the cell by 0.44 eV in r²SCAN, so the search began again from the lower cell, in which the chosen O may have moved, and all values are counted from that.", "In the first form at −1, the film doesn't go back once the defect is undone, but in r²SCAN stays 0.42 eV over where it began.", "In the second form at −1, in r²SCAN and HSE06, the highest filled level lies over the conduction edge or within 0.3 eV of it, so in a larger cell the band may take its electrons.", "In the second form at −1, the film doesn't go back once the defect is undone, but in r²SCAN stays 0.73 eV over where it began."], "note_on_the_runs": "A run of rough relaxations has up to four, with the time of all and the steps of the longest.", "run_times": ["rough r²SCAN relaxations of a search, in our DFT code, 59 runs (177 to 178 atoms): 60 to 713 s each on 8 vCPUs (AMD EPYC).", "relaxations with a learned potential, and not DFT, 4 runs (178 atoms): 7 to 8 s each on one shared H100.", "r²SCAN relaxation and single point, in our DFT code, 7 runs (177 to 178 atoms): 219 to 391 s each on 8 vCPUs (AMD EPYC, Intel Xeon).", "rough r²SCAN relaxations of a search, in our DFT code, 29 runs (177 to 178 atoms): 99 to 3,463 s each on 4 vCPUs (AMD EPYC, Intel Xeon).", "single points in HSE06, DD-PBE0, HISS, with the search for lower states, in our DFT code, 4 runs (177 to 178 atoms): 833 to 1,097 s each on 16 vCPUs (AMD EPYC, Intel Xeon).", "HSE06 relaxation and single point, in our DFT code, 4 runs (177 to 178 atoms): 461 to 579 s each on 16 vCPUs (AMD EPYC).", "r²SCAN force constants by finite differences, in our DFT code, 3 runs (178 atoms): 195 to 1,471 s each on 8 vCPUs (AMD EPYC, Intel Xeon).", "the molecule H₂ in each method, in our DFT code (2 atoms): 65 s on one H200.", "single points in r²SCAN, HSE06, DD-PBE0, HISS, with the search for lower states, in our DFT code (177 atoms): 3,021 s on 32 vCPUs (AMD EPYC).", "single points in HSE06, with the search for lower states, in our DFT code (177 atoms): 43 s on one H100."]}